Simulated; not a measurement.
{"formula": "Zr3Ni4As4", "space_group": "I-42m", "property": "effective masses", "method": {"name": "r²SCAN without spin–orbit coupling or phonons, as the bare bands' conductivity masses, averaged over each edge's carriers at 300 K", "program": "The DFT code and BoltzTraP2 26.3.1", "known_error": "We have no test on the edges of a gap that may lie between d levels, whose masses depend strongly on the functional."}, "notes": ["A carrier's mass is the harmonic mean over directions.", "The distance to the next band is the least at one k-point, among the states within 0.1 eV of the edge.", "Coordinates of k are in the reciprocal axes of the conventional cell."], "caution": "The crystal's structure or ground state is in some doubt; see the notes after the results.", "values": {"electron_mass_mₑ": 0.78, "electron_masses_by_direction_mₑ": {"in the ab plane": 0.6, "along c": 2.0}, "electron_density_of_states_mass_mₑ": 0.93, "effective_density_of_conduction_states_at_300_K_per_cm3": 2.2e+19, "conduction_bottom_at": "zone-boundary point k = (0, 0, 1)", "distance_to_the_next_conduction_band_eV": 0.05, "hole_mass_mₑ": 0.84, "hole_masses_by_direction_mₑ": {"in the ab plane": 0.84, "along c": 0.86}, "hole_density_of_states_mass_mₑ": 2.4, "effective_density_of_valence_states_at_300_K_per_cm3": 9.1e+19, "valence_top_at": "Γ", "distance_to_the_next_valence_band_eV": 0.0}, "structure": {"cell": {"a": 5.784, "c": 11.452}, "sites": [["Zr", "2a", 0, 0, 0], ["Zr", "4d", 0, 0.5, 0.25], ["Ni", "8i", 0.2493, 0.2493, 0.3751], ["As", "4c", 0, 0.5, 0], ["As", "4e", 0, 0, 0.2567]], "relaxed_in": "r²SCAN", "starting_structure": "a calculated one from the Open Quantum Materials Database"}, "ground_state": {"method": "r²SCAN", "program": "dft", "energy_above_hull_meV_per_atom": 73, "magnetic_order": "none"}, "notes_on_the_results": {"notes": ["Three bands meet at the valence top, to within 5 meV.", "The remaining notes are on the crystal's structure and ground state.", "Another structure of this formula, one from OQMD in space group Pm, lies 33 meV per atom below the crystal.", "At its size, the gap in r²SCAN is typically 20 to 40% too narrow, by our tests, and can be under half the real one."]}, "run_times": {"this_property": ["r²SCAN single point with band energies, 2 runs (11 atoms, 147 k-points): 15 s (bands at 30 k-points) and 15 s (bands at 1 k-point) on 4 vCPUs (AMD EPYC).", "r²SCAN single point with band energies, 5 runs (11 atoms, 147 k-points): from 20 s (bands at 165 k-points) to 49 s (bands at 320 k-points) on 16 vCPUs (AMD EPYC), summing to 2.5 min.", "BoltzTraP2, band interpolation and Boltzmann transport (11 atoms, 8 bands, 653 irreducible k-points): 18 s on 4 vCPUs (AMD EPYC).", "Together these used 43 vCPU-minutes."]}}